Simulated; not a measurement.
{"formula": "V3PtN", "space_group": "Pm-3m", "property": "relaxed structure and formation energy", "method": {"name": "r²SCAN", "program": "dft", "known_error": "On magnetic metals in our tests, it missed measured formation enthalpies by 0.08 eV per atom and volumes by 2% on average. Its competing phases and elements may have used any of our builds. Put on one zero, their energies agreed within 0.13 meV per atom in nine of ten, but about one magnetic run in fifty ended in another state."}, "notes": ["A learned potential took the relaxation's first steps, and DFT finished it. No distortion of lower symmetry was looked for, except any that an order of spins or orbitals brings, so the crystal may be unstable against one.", "The values with spin–orbit coupling rest on a further run, with no atom moved and the spins started along c. All the others leave it out.", "The hull is built from a list of measured and predicted phases of these elements, in the same method. Most of those were relaxed by a learned potential and then loosely by DFT, which in a few left the potential's cell as it was.", "In our tests the cohesive energies of 22 transition metals missed by 0.4 eV per atom on average, and a compound carries its elements' errors in proportion.", "The states at the Fermi level are averaged over about 0.1 eV.", "The formation energy is relative to bcc V, fcc Pt and N₂ molecules.", "Our list of phases has no other structure of this formula, so none was compared.", "r²SCAN can give a metal moments that are too large, or that the real one lacks, and can choose the wrong order."], "caution": "Some of these results are doubtful; see the notes after them.", "values": {"formation_energy_eV_per_atom": -0.93, "energy_above_hull_meV_per_atom": 0, "cohesive_energy_eV_per_atom": 5.83, "band_gap_eV": 0.0, "states_at_fermi_level_per_eV_per_atom": 0.37, "unenhanced_sommerfeld_coefficient_mJ_per_K2_per_mol_of_atoms": 0.88, "density_g_per_cm3": 9.82, "volume_Å3_per_atom": 12.24, "magnetic_order": "antiferromagnetic", "kind_of_order_is_decided_in_this_method": true, "net_moment_μB_per_formula_unit": 0.0, "formation_energy_with_spin_orbit_eV_per_atom": -0.928, "band_gap_with_spin_orbit_eV": 0.0, "states_at_fermi_level_with_spin_orbit_per_eV_per_atom": 0.4, "dimensions_of_bonding": 3, "is_polar": false, "nearest_neighbours_Å": {"V–N": 1.97, "V–Pt": 2.79}, "neighbours": {"V": "2 N at 1.97 Å (180° apart), 8 V at 2.79 Å and 4 Pt at 2.79 Å", "Pt": "12 V at 2.79 Å [cuboctahedron]", "N": "6 V at 1.97 Å [NV₆ octahedron]"}, "shortest_distances_of_other_pairs_Å": {"Pt–Pt": 3.94}, "lowest_mixture_of_other_formulas": [{"formula": "V2N", "space_group": "P-31m", "share_of_atoms": 0.6, "formation_energy_eV_per_atom": -1.094, "structure_is_from": "the Materials Project"}, {"formula": "VPt", "space_group": "Pmma", "share_of_atoms": 0.4, "formation_energy_eV_per_atom": -0.678, "structure_is_from": "the Materials Project"}], "energy_above_that_mixture_meV_per_atom": -2}, "structure": {"cell": {"a": 3.941}, "sites": [["V", "3c", 0, 0.5, 0.5], ["Pt", "1a", 0, 0, 0], ["N", "1b", 0.5, 0.5, 0.5]], "relaxed_in": "r²SCAN", "before_relaxation": {"source": "a calculated one from the Alexandria database", "space_group": "Pm-3m", "cell": {"a": 3.939}, "sites": [["V", "3c", 0, 0.5, 0.5], ["Pt", "1a", 0, 0, 0], ["N", "1b", 0.5, 0.5, 0.5]]}}, "notes_on_the_results": {"notes": ["The relaxed crystal is itself among the listed phases, one built by analogy with a form of Mn₃PtN.", "In its magnetic order, a distortion strains the crystal by up to 0.5% and shifts atoms by up to 0.03 Å, which is averaged out in the structure that is given."]}, "run_times": {"relaxation_and_ground_state": ["The learned potential PET-OMat, first guess at the structure, which DFT may not use (5 atoms): 7 s on 4 vCPUs (AMD EPYC).", "r²SCAN single point, 12 runs: from 5 s (5 atoms, 500 k-points, light settings) to 25 s (10 atoms, 250 k-points, spin-polarised, light settings) on 4 vCPUs (AMD EPYC), summing to 2.5 min.", "r²SCAN single point, 2 runs (10 atoms, 1,024 k-points, spin-polarised): 11 to 21 s each on 16 vCPUs (AMD EPYC).", "r²SCAN relaxation (5 atoms, 686 k-points, spin-polarised, 8 steps): 16 s on 4 vCPUs (AMD EPYC).", "r²SCAN relaxation, 2 runs (10 atoms, spin-polarised): 14 s (7×7×7 k-mesh, 5 steps) and 15 s (300 k-points, 6 steps) on 16 vCPUs (AMD EPYC).", "r²SCAN single point with band energies (10 atoms, 1,024 k-points, bands at 314 k-points, spin-polarised): 36 s on 16 vCPUs (AMD EPYC).", "r²SCAN single point with density of states (10 atoms, 180 k-points, 1,440-point k-mesh for the density of states, spin-polarised): 22 s on 16 vCPUs (AMD EPYC).", "r²SCAN+SOC single point with density of states (10 atoms, 180 k-points, 1,440-point k-mesh for the density of states): 54 s on 16 vCPUs (AMD EPYC).", "Together these used 57 vCPU-minutes."]}}